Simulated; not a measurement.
{"formula": "Mg2NiF6", "space_group": "P4_2/mnm", "property": "magnetic ground state among collinear orders", "method": {"name": "r²SCAN+U (U = 2.4 eV on Ni)", "program": "dft", "known_error": "On oxides and halides with a U in our tests, it told rightly whether a magnet has a net moment or is an antiferromagnet in 158 of 184, missed measured ordered moments by 0.3 μB on average, and gave an order to 10 of 11 that really have none. Its competing phases and elements may have used one too. Put on one zero, their energies agreed within 0.13 meV per atom in nine of ten, but about one magnetic run in fifty ended in another state."}, "notes": ["The moments are spins alone, and a site's is that within a sphere whose radius is about 0.4 of its atom's shortest bond.", "In our tests on five chlorides and bromides, the gap in r²SCAN with a U was up to 1.5 eV too narrow. We have tested no fluoride, whose gap may be several eV too narrow."], "caution": "Some of these results are doubtful; see the notes after them.", "values": {"magnetic_order": "antiferromagnetic", "kind_of_order_is_decided_in_this_method": true, "net_moment_μB_per_formula_unit": 0.0, "site_moments_μB": {"Ni": [1.76, -1.76]}, "list_of_orders": [{"order": "the ground state's order (spins opposed in half of the Ni–Ni pairs at 4.64 Å and half at 5.64 Å)", "energy_meV_per_magnetic_atom": -0.5}, {"order": "parallel spins", "energy_meV_per_magnetic_atom": 0}, {"order": "spins opposed in none of the Ni–Ni pairs at 4.64 Å and half at 5.64 Å", "energy_meV_per_magnetic_atom": 0.1}, {"order": "spins opposed in all of the Ni–Ni pairs at 4.64 Å and half at 5.64 Å", "energy_meV_per_magnetic_atom": 0.1}]}, "structure": {"cell": {"a": 4.638, "c": 9.166}, "sites": [["Mg", "4e", 0, 0, 0.3331], ["Ni", "2a", 0, 0, 0], ["F", "4f", 0.3051, 0.3051, 0], ["F", "8j", 0.3019, 0.3019, 0.3315]], "relaxed_in": "r²SCAN+U (U = 2.4 eV on Ni)", "starting_structure": "a calculated one from the Alexandria database"}, "ground_state": {"method": "r²SCAN+U", "program": "dft", "energy_above_hull_meV_per_atom": 2}, "notes_on_the_results": {"notes": ["By their coarse meshes of k-points, the list's energies can be several meV off.", "The lowest orders that were compared lie within 1 meV per magnetic atom of each other, so in this method the crystal would order only below about 10 K, if at all, unless other pairs of spins couple more strongly.", "Spins are opposed in half of the Ni–Ni pairs at 4.64 Å and in half at 5.64 Å. The spins form (100) layers 2.3 Å apart, two up and two down.", "This is the lowest state found from six collinear starts. The list's distances and energies, per Ni, are from rougher runs with fewer k-points, on the structure relaxed from parallel spins. With the full k-points, and relaxed only where that promised a gain, this state lies 0.5 meV per Ni below parallel spins. Relaxing this order promised next to no gain, so its structure is the one to which the parallel start relaxed. The list leaves out further states, from +0.1 up."]}}